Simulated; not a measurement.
{"formula": "CeAu4Cd2", "space_group": "I4/mmm", "property": "relaxed structure and formation energy", "method": {"name": "r²SCAN", "program": "dft", "known_error": "On alloys and other crystals with few anions or none in our tests, it missed measured formation enthalpies by 0.05 eV per atom and volumes by 1.5% on average."}, "notes": ["A learned potential took the relaxation's first steps, and DFT finished it. No distortion of lower symmetry was looked for, except any that an order of spins or orbitals brings, so the crystal may be unstable against one.", "The values with spin–orbit coupling rest on a further run, with no atom moved and the spins started along c. All the others leave it out.", "The hull is built from a list of measured and predicted phases of these elements, in the same method. Most of those were relaxed by a learned potential and then loosely by DFT, which in a few left the potential's cell as it was.", "In our tests the cohesive energies of 22 transition metals missed by 0.4 eV per atom on average, and a compound carries its elements' errors in proportion.", "The states at the Fermi level are averaged over about 0.1 eV.", "The formation energy is relative to fcc Ce, fcc Au and hcp Cd.", "Our list of phases has no other structure of this formula, so none was compared.", "r²SCAN leaves the 4f electron of trivalent Ce at the Fermi level, which can make an insulator a metal. A partly filled 4f shell has several states in r²SCAN, and a calculation can end in one that is up to 0.1 eV per atom above the lowest.", "r²SCAN can give a metal moments that are too large, or that the real one lacks, and can choose the wrong order.", "The moment on Ce is the spin alone, without the orbital moment, which opposes the spin and is usually larger."], "values": {"formation_energy_eV_per_atom": -0.551, "energy_above_hull_meV_per_atom": 0, "cohesive_energy_eV_per_atom": 3.38, "band_gap_eV": 0.0, "states_at_fermi_level_per_eV_per_atom": 0.44, "unenhanced_sommerfeld_coefficient_mJ_per_K2_per_mol_of_atoms": 1.05, "density_g_per_cm3": 13.32, "volume_Å3_per_atom": 20.53, "magnetic_order": "antiferromagnetic", "kind_of_order_is_decided_in_this_method": true, "net_moment_μB_per_formula_unit": 0.0, "formation_energy_with_spin_orbit_eV_per_atom": -0.556, "band_gap_with_spin_orbit_eV": 0.0, "states_at_fermi_level_with_spin_orbit_per_eV_per_atom": 0.46, "dimensions_of_bonding": 3, "is_polar": false, "nearest_neighbours_Å": {"Cd–Cd": 2.79, "Au–Au": 2.81, "Ce–Au": 3.09}, "neighbours": {"Ce": "12 Au (4 at 3.09 and 8 at 3.42 Å)", "Au": "4 Au (2 at 2.81 and 2 at 3.00 Å), 4 Cd at 2.95 Å and 3 Ce (1 at 3.09 and 2 at 3.42 Å)", "Cd": "2 Cd at 2.79 Å and 8 Au at 2.95 Å"}, "shortest_distances_of_other_pairs_Å": {"Ce–Cd": 3.85}, "lowest_mixture_of_other_formulas": [{"formula": "CeAu5Cd", "space_group": "I-4m2", "share_of_atoms": 0.388, "formation_energy_eV_per_atom": -0.503, "structure_is_by_analogy": true}, {"formula": "Ce6Au13Cd5", "space_group": "C2/m", "share_of_atoms": 0.35, "formation_energy_eV_per_atom": -0.679, "structure_is_from": "our own calculations"}, {"formula": "Au2Cd3", "space_group": "P-3m1", "share_of_atoms": 0.262, "formation_energy_eV_per_atom": -0.216, "structure_is_from": "Alexandria"}], "energy_above_that_mixture_meV_per_atom": -62}, "structure": {"cell": {"a": 7.178, "c": 5.58}, "sites": [["Ce", "2a", 0, 0, 0], ["Au", "8h", 0.3043, 0.3043, 0], ["Cd", "4d", 0, 0.5, 0.25]], "relaxed_in": "r²SCAN", "before_relaxation": {"source": "a calculated one from the Open Quantum Materials Database", "space_group": "I4/mmm", "cell": {"a": 7.287, "c": 5.607}, "sites": [["Ce", "2a", 0, 0, 0], ["Au", "8h", 0.3054, 0.3054, 0], ["Cd", "4d", 0, 0.5, 0.25]]}}, "notes_on_the_results": {"notes": ["The relaxed crystal is itself among the listed phases, one built by analogy with a form of CeAu₄Zn₂."]}, "run_times": {"relaxation_and_ground_state": ["r²SCAN single point, 5 runs: from 17 s (7 atoms, 256 k-points, light settings) to 89 s (7 atoms, 9×9×9 k-mesh, spin-polarised) on 4 vCPUs (AMD EPYC), summing to 3.8 min.", "r²SCAN single point, 4 runs (spin-polarised, light settings): from 28 s (14 atoms, 128 k-points) to 84 s (28 atoms, 64 k-points) on 16 vCPUs (AMD EPYC), summing to 3.3 min.", "r²SCAN single point (14 atoms, 324 k-points, spin-polarised): 13 min on 32 vCPUs (AMD EPYC).", "r²SCAN relaxation, 2 runs (7 atoms, spin-polarised): 53 s (256 k-points, 6 steps) and 92 s (9×9×9 k-mesh, 4 steps) on 16 vCPUs (AMD EPYC).", "r²SCAN single point, with its SCF unconverged (14 atoms, 324 k-points, spin-polarised): 6.9 min on 16 vCPUs (AMD EPYC).", "r²SCAN single point with band energies, with its SCF unconverged, 2 runs (14 atoms, 324 k-points, bands at 230 k-points, spin-polarised): 8.6 to 13 min each on 16 vCPUs (AMD EPYC).", "r²SCAN single point with band energies (14 atoms, 324 k-points, bands at 230 k-points, spin-polarised): 17 min on 32 vCPUs (AMD EPYC).", "r²SCAN single point with density of states (14 atoms, 75 k-points, 600-point k-mesh for the density of states, spin-polarised): 5.3 min on 16 vCPUs (AMD EPYC).", "r²SCAN+SOC single point with density of states (14 atoms, 75 k-points, 600-point k-mesh for the density of states): 51 min on 16 vCPUs (AMD EPYC).", "Together these used 40 vCPU-hours."]}}